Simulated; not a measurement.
{"film": "amorphous In–Ga–Zn oxide (In:Ga:Zn = 2:1:1)", "defect": "an oxygen vacancy", "method": "Plane-wave PAW DFT in VASP 6.6.1, with the potentials In_d, Ga_d_GW, Zn, O and H, at 450 eV, in a periodic amorphous cell of about 72 metal atoms, made self-consistent at the one k-point (¼, ¼, ¼). Each run begins with a rough one in PBEsol, which in a charged cell gives a BRMIX warning, as it starts from neutral atoms. Every run is a single point at a structure that r²SCAN relaxed in our DFT code, in a cell that a learned potential had quenched. A defect's structure is a minimum from a search about one site. It needn't be the lowest there, nor its charge the stable one. The cell has one defect for about 100 O, and a uniform background cancels any charge. Its O are matched to the perfect film's by the least movement, which also names any vacant site, and a distance from the defect is from the nearest of that site and its H. r²SCAN and LAK are meta-GGAs, and HSE06 is a screened hybrid. A quadrupole coupling, as NMR sees it, is C_Q = eQV_zz/h, where V_zz is the largest principal value in size of the electric field gradient at the nucleus, with the atoms at rest and no spin. η is that tensor's asymmetry, from 0 to 1, and near 1 the sign of C_Q means little. Q is 2.85783 for ²H, −25.58 for ¹⁷O, 772 for ¹¹⁵In, 107 for ⁷¹Ga and 122 for ⁶⁷Zn, in mb (Pyykkö, Mol. Phys. 116, 1328, 2018), the last good to 8%. The cores are frozen, so their polarisation is left out. The atoms described are any H, any hydroxyl's O, the nearest metal to any H on metal and, where electrons are trapped, the nearby metal or pair of metals whose spheres gain most s electrons in r²SCAN. Beside an H, those must also match the metals that hold the electrons in our DFT code. If that leaves no O or no metal, the most changed one is added, which is that within 4 Å whose 1s level the defect moves most, up or down. In, Ga and Zn count as bonded to O within 2.65, 2.35 and 2.5 Å, and to H within 2.45, 2.2 and 2.25, and H to O within 1.3.", "film's_making": "The film is modelled by 8 cubic, periodic and stoichiometric cells of 171 atoms, with no surface and no hydrogen of their own. A learned potential cooled each from a melt, at 10 K/ps from 1,900 to 700 K, at no pressure. r²SCAN relaxed the cells to zero pressure, though a cube keeps a shear stress of about 1 GPa, and aged them: it put a vacancy (neutral, and +2) or a proton at each O, or a hydride beside each metal atom, relaxed, undid that and relaxed again, and kept any form that was over 0.04 eV lower with no O–O or metal–metal bond. A wider search can still find lower ones. A sputtered or ALD film isn't made so, and its structure may differ.", "known_errors": "Against PySCF's r²SCAN with all electrons in 11 small molecules, the gradients at In, Ga and Zn were on average 10 to 12% too small with the usual potentials, and 2 to 4% with semicore ones, which free the next s and p shells. With either they were about 4% too small at O, and 3% too large at H. In four cells of amorphous InGaZnO₄, semicore potentials raised In's by 10%, Ga's by 9% and Zn's by 4%. No value here is corrected for that. In five defects' cells with the usual potentials, a cutoff of 600 eV or four k-points moved an element's in r²SCAN by under 1% on average. No larger cell was tried, and no second code has repeated a film.", "lab_check": "Against seven measured couplings of Zn, Ga and O in crystalline oxides and hydroxides, r²SCAN's median miss was 20%, which misses our bar of 15%, LAK's 20% and HSE06's 18%. r²SCAN's were 20 to 26% too small at three Ga, 43% at the one Zn, and up to 17% too large at three O. With semicore potentials, which we tried afterwards, its median miss was 18%. We found none at In or H, or in a film.", "series": "Quadrupole couplings: oxygen vacancies in amorphous In–Ga–Zn oxide (In:Ga:Zn = 2:1:1)", "cell": {"name": "cell 1, site 85", "atoms_with_no_defect": "In36 Ga18 Zn18 O99", "side_Å": 13.07, "film's_density_g/cm³": 6.1}, "charge": "0", "metals_about_the_vacant_site_in_the_perfect_film": "In3Ga", "atoms_within_4_Å_of_the_defect_or_described_below,_by_their_numbers_in_this_cell,_xyz_in_Å": "the vacant site: 0.00 0.00 0.00; In 27: -0.70 -0.67 1.11; In 1: 0.17 -0.95 -1.60; O 91: 1.17 0.75 1.60; O 146: -1.53 1.24 1.06; Ga 50: 1.76 1.58 0.08; O 93: 2.11 0.45 -1.33; O 85: -1.79 0.50 -1.95; In 19: -1.38 2.21 -0.88; O 107: 0.59 2.88 -0.70; O 144: 0.35 -1.81 2.57; Zn 70: 2.31 -1.07 1.97; O 162: 2.05 -2.46 -1.52; O 125: 0.34 -0.05 -3.54; O 72: -2.41 -1.51 2.17; O 169: -0.65 -2.64 -2.75; In 32: 0.59 2.19 3.15; O 102: 3.80 -0.59 0.78", "about_this_form": ["The film doesn't go back once this defect is undone, so its changes include a lasting rearrangement."], "nuclei": [{"nucleus": "¹⁷O of atom 169", "is": "the most changed O within 4 Å", "neighbours_(and_how_many_O_each_metal_has)": "Zn at 1.86 Å (3 O), In at 2.19 Å (5 O), In at 2.28 Å (5 O), In at 2.47 Å (6 O)", "from_the_defect_Å": 3.86, "in_the_perfect_film": "Zn at 1.83 Å (3 O), In at 2.06 Å (5 O), In at 2.17 Å (6 O)", "moved_from_there_Å": 0.57, "in_the_perfect_film_in_r²SCAN": {"C_Q_MHz": 4.76, "η": 0.24}, "C_Q_MHz": {"r²SCAN": -1.9, "LAK": -1.83, "HSE06": -2.03}, "η": {"r²SCAN": 0.77, "LAK": 0.76, "HSE06": 0.71}}, {"nucleus": "¹¹⁵In of atom 27", "is": "a metal with a share of the trapped electrons", "neighbours": "O at 2.09, 2.13, 2.18 and 2.41 Å; nearest metal In at 2.86 Å", "from_the_defect_Å": 1.47, "in_the_perfect_film": "O at 2.08, 2.14, 2.20, 2.23, 2.24 and 2.24 Å; nearest metal In at 3.16 Å", "moved_from_there_Å": 1.07, "s_electrons_gained_in_r²SCAN": 0.12, "in_the_perfect_film_in_r²SCAN": {"C_Q_MHz": 204, "η": 0.88}, "C_Q_MHz": {"r²SCAN": 251, "LAK": 255, "HSE06": 266}, "η": {"r²SCAN": 0.06, "LAK": 0.08, "HSE06": 0.04}}, {"nucleus": "¹¹⁵In of atom 1", "is": "a metal with a share of the trapped electrons", "neighbours": "O at 2.15, 2.19, 2.41, 2.41 and 2.47 Å; nearest metal In at 2.86 Å", "from_the_defect_Å": 1.87, "in_the_perfect_film": "O at 2.05, 2.06, 2.10, 2.26 and 2.27 Å; nearest metal Ga at 3.20 Å", "moved_from_there_Å": 0.47, "s_electrons_gained_in_r²SCAN": 0.1, "in_the_perfect_film_in_r²SCAN": {"C_Q_MHz": -274, "η": 0.75}, "C_Q_MHz": {"r²SCAN": -344, "LAK": -358, "HSE06": -364}, "η": {"r²SCAN": 0.43, "LAK": 0.41, "HSE06": 0.43}}], "other_atoms_within_4_Å": {"columns": "the atom (and its neighbours), its distance from the defect in Å, C_Q in MHz in the perfect film in r²SCAN, the same here in r²SCAN, LAK and HSE06, and η here in r²SCAN", "rows": ["O 91 (In2GaZn, was In2Ga) 2.13 4.10 4.23 4.05 4.37 0.36", "O 146 (In3, was In4) 2.24 2.88 4.10 3.78 4.36 0.49", "Ga 50 (4 O, was 5 O) 2.37 13.4 18.8 18.9 19.6 0.20", "O 93 (In2GaZn) 2.53 -2.80 -2.84 -2.72 -2.98 0.64", "O 85 (In3Ga, was In2Ga) 2.70 4.16 2.54 2.36 2.72 0.21", "In 19 (5 O) 2.75 -118 152 151 159 0.81", "O 107 (In2GaZn) 3.02 2.18 2.12 1.98 2.26 0.52", "O 144 (In2GaZn) 3.17 -3.56 3.65 3.46 3.80 0.77", "Zn 70 (5 O, was 4 O) 3.22 31.2 18.4 18.7 18.3 0.70", "O 162 (In4) 3.54 -1.84 2.12 1.97 2.31 0.54", "O 125 (InGa2) 3.56 4.03 3.66 3.45 3.84 0.44", "O 72 (In3Zn, was In3) 3.58 -3.93 2.95 2.74 3.18 0.79", "In 32 (5 O) 3.88 283 218 216 231 0.42", "O 102 (InGaZn) 3.92 4.90 3.64 3.38 3.80 0.22"]}, "run_times": ["r²SCAN ground state, with core levels and field gradients, in VASP, 2 runs (170 to 171 atoms): 657 to 668 s each on 16 vCPUs (AMD EPYC).", "LAK ground state, with core levels and field gradients, in VASP (170 atoms): 578 s on 16 vCPUs (AMD EPYC).", "HSE06 ground state, with core levels and field gradients, in VASP (170 atoms): 3,360 s on 16 vCPUs (Intel Xeon)."]}